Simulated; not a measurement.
{"material": "amorphous Si₇₈La₂₂ oxynitride with 64% N", "family": "silicate glasses and oxynitrides", "design": {"base": "Si", "second": "La", "second_percent": 22, "third": null, "third_percent": 0, "fourth": null, "fourth_percent": 0, "nitrogen": 64}, "nominal_atomic_percent": {"La": 9.05, "N": 37.68, "O": 21.2, "Si": 32.07}, "method": "One cell of this glass, which learned potentials quenched from the melt and DFT then relaxed. One cell's values scatter about the glass's. Springs kept the hot anions from pairing. So fast a quench leaves more disorder than a real glass has, and the composition may really crystallise or unmix. VASP then calculated the cells in r²SCAN+rVV10 at one k-point, without spin. A cell counts as relaxed if no force is over 0.15 eV/Å. A learned potential proposes how the ions follow a strain or a field, and directions in which it slides are pinned. That can leave one cell's modulus a fifth too high. The moduli are Voigt's averages, an upper bound. Neighbours are counted within 1.32 times the cation's usual distance to its three nearest anions, and their means are over the cations. The mean bond length averages each kind of bond's median. The formation energy is from the elements' crystals and molecules, whose runs had their own cutoff and k-meshes, with no correction. The electrons' responses are plain r²SCAN's. The spectrum is of independent electrons on a finer mesh, with the empty bands raised by HSE06's shift. Tauc's line is fitted where α is 30,000 to 200,000 per cm, and no gap is given where it ends well below the cells' lowest transitions. The index is at 633 nm, from ε∞ in a finite field, with that spectrum's dispersion.", "check_against_measurements": {"summary": "Against measurements on dense films and bulk glasses of oxides and oxynitrides, this method's mean error, and its root-mean-square error in a change, were: density 1% low and 5% (45 cases); Young's modulus 18% low and 21% (29 cases); index 1% high and 3% (34 cases); dielectric constant κ 3% low and 37% (76 cases); Tauc gap 13% low and 23% (31 cases, and 1 with no value). Over amorphous materials of all sorts, they were 1% high and 2% for 50 bond lengths, and 1% high and 13% for 53 coordination numbers. No formation energy or thermal conductivity was compared.", "properties": {"density": {"bar": "met", "least_change_taken_as_resolved": "12%"}, "Young's modulus": {"bar": "missed, with an error in a change of 21% (23% among films), against a bar of 11% and 64% for predicting no change", "least_change_taken_as_resolved": "26%"}, "refractive index": {"bar": "missed, with an error in a change of 4.1% among films, against a bar of 3.5% and 19% for predicting no change", "least_change_taken_as_resolved": "7%"}, "dielectric constant κ": {"bar": "missed, with an error in a change of 37% (45% among films), against a bar of 15% and 90% for predicting no change", "least_change_taken_as_resolved": "45%"}, "Tauc gap": {"bar": "missed, with an error in a change of 23%, against a bar of 9% and 39% for predicting no change", "least_change_taken_as_resolved": "26%"}, "mean bond length": {"bar": "missed, with an error in a change of 2.7% among films, against a bar of 2% and 22% for predicting no change", "least_change_taken_as_resolved": "4%"}, "mean coordination number": {"bar": "missed, with an error in a change of 13% (15% among films), against a bar of 10% and 69% for predicting no change", "least_change_taken_as_resolved": "17%"}}}, "atoms_in_the_cell": {"La": 9, "N": 37, "O": 22, "Si": 32}, "density_g_per_cm3": 3.824, "youngs_modulus_gpa": 130.935, "mean_coordination": 4.634, "mean_bond_length_angstrom": 2.005, "formation_energy_ev_per_atom": -1.921, "static_dielectric_constant": 11.485, "refractive_index": 1.964, "tauc_gap_ev": 4.528, "bulk_modulus_gpa": 98.714, "shear_modulus_gpa": 51.189, "electronic_dielectric_constant": 3.752, "hse06_gap_between_levels_at_gamma_ev": 4.098, "failures": [], "structure_from_the_learned_potential": {"cubic_cell_side_angstrom": 10.946, "positions_angstrom": {"La": [[3.381, 5.646, 0.933], [8.214, 1.549, 0.015], [6.651, 1.994, 7.428], [3.76, 0.048, 1.46], [1.417, 10.497, 9.405], [7.718, 9.582, 3.045], [1.217, 5.434, 6.579], [3.379, 8.073, 4.579], [10.831, 6.409, 10.289]], "N": [[1.097, 6.473, 4.032], [0.66, 10.592, 5.496], [4.999, 7.2, 6.112], [7.721, 6.243, 6.033], [4.027, 2.701, 7.989], [10.89, 5.0, 1.936], [9.892, 5.15, 5.798], [0.33, 4.006, 8.227], [10.147, 9.632, 7.776], [9.565, 1.653, 8.449], [7.391, 8.464, 7.348], [3.489, 10.448, 5.174], [3.412, 9.205, 8.74], [9.523, 0.14, 3.406], [5.959, 9.368, 10.207], [3.88, 4.497, 5.792], [9.76, 6.808, 7.973], [5.157, 1.853, 5.689], [9.336, 2.516, 1.969], [8.432, 4.26, 8.042], [0.408, 3.688, 4.28], [2.562, 3.946, 3.204], [5.993, 2.068, 1.198], [8.642, 5.291, 1.003], [5.917, 5.547, 7.821], [8.07, 0.157, 6.559], [0.438, 9.132, 3.069], [10.209, 3.443, 10.425], [2.399, 2.132, 5.554], [8.644, 4.718, 3.689], [1.666, 8.192, 6.692], [9.278, 7.135, 3.427], [1.813, 1.98, 9.76], [5.648, 10.708, 7.731], [6.653, 3.252, 9.734], [1.47, 0.963, 3.494], [5.698, 4.932, 0.792]], "O": [[4.035, 3.111, 10.688], [4.898, 0.862, 3.344], [1.211, 7.399, 1.104], [6.879, 7.408, 1.059], [3.177, 6.314, 7.866], [9.124, 2.382, 4.902], [5.581, 9.444, 1.93], [4.043, 0.528, 9.846], [1.372, 7.72, 9.275], [7.384, 5.984, 9.861], [8.099, 10.142, 0.773], [8.711, 8.384, 9.785], [7.264, 1.47, 3.433], [4.138, 6.024, 3.372], [10.304, 8.287, 5.367], [2.979, 9.027, 2.413], [4.257, 7.59, 0.381], [8.128, 10.748, 9.231], [6.128, 10.091, 5.123], [1.512, 10.094, 0.658], [5.257, 3.527, 3.482], [1.66, 4.755, 10.477]], "Si": [[0.158, 10.725, 3.784], [9.783, 3.288, 8.64], [4.47, 5.77, 6.916], [4.918, 0.349, 4.988], [1.063, 4.946, 3.279], [7.67, 9.56, 10.261], [8.727, 6.054, 4.752], [6.486, 7.037, 6.868], [8.889, 1.69, 3.392], [9.826, 3.846, 1.089], [1.705, 2.609, 4.046], [5.579, 8.398, 0.667], [0.99, 3.46, 9.751], [5.62, 3.363, 0.16], [2.142, 0.454, 5.137], [5.876, 2.146, 2.866], [6.969, 4.722, 8.92], [0.294, 9.166, 6.411], [3.842, 2.731, 6.342], [6.802, 10.015, 6.737], [4.799, 10.103, 9.016], [3.482, 2.146, 9.444], [7.067, 5.844, 0.512], [9.742, 3.838, 4.706], [8.992, 8.285, 8.129], [4.067, 4.547, 3.985], [8.954, 5.618, 7.139], [9.12, 0.168, 7.839], [1.513, 8.841, 1.724], [2.541, 7.904, 8.151], [10.879, 7.732, 3.921], [9.348, 5.688, 2.463]]}}, "structure_relaxed_by_dft": {"cubic_cell_side_angstrom": 10.945, "positions_angstrom": {"La": [[3.371, 5.654, 0.9], [8.225, 1.539, 0.011], [6.659, 2.013, 7.424], [3.749, 0.086, 1.45], [1.439, 10.545, 9.357], [7.709, 9.543, 3.037], [1.166, 5.567, 6.645], [3.385, 8.093, 4.554], [10.778, 6.408, 10.325]], "N": [[1.113, 6.478, 4.04], [0.659, 10.584, 5.49], [5.025, 7.193, 6.068], [7.74, 6.25, 6.037], [4.026, 2.739, 7.988], [10.877, 5.003, 1.947], [9.888, 5.114, 5.82], [0.318, 4.004, 8.211], [10.155, 9.63, 7.777], [9.55, 1.652, 8.478], [7.399, 8.462, 7.347], [3.488, 10.45, 5.176], [3.406, 9.202, 8.795], [9.502, 0.118, 3.405], [5.966, 9.366, 10.218], [3.888, 4.499, 5.76], [9.769, 6.802, 7.969], [5.154, 1.857, 5.696], [9.333, 2.504, 1.965], [8.414, 4.257, 8.054], [0.402, 3.68, 4.262], [2.569, 3.947, 3.202], [5.986, 2.044, 1.194], [8.632, 5.298, 1.008], [5.922, 5.55, 7.802], [8.068, 0.161, 6.579], [0.435, 9.133, 3.066], [10.202, 3.456, 10.422], [2.401, 2.13, 5.552], [8.644, 4.706, 3.708], [1.7, 8.22, 6.715], [9.278, 7.134, 3.436], [1.809, 1.983, 9.73], [5.645, 10.696, 7.738], [6.638, 3.241, 9.732], [1.466, 0.962, 3.489], [5.683, 4.922, 0.792]], "O": [[4.02, 3.096, 10.706], [4.884, 0.877, 3.346], [1.163, 7.435, 1.081], [6.876, 7.41, 1.075], [3.223, 6.321, 7.83], [9.147, 2.351, 4.907], [5.573, 9.438, 1.958], [4.039, 0.539, 9.838], [1.4, 7.557, 9.239], [7.351, 5.981, 9.867], [8.124, 10.121, 0.779], [8.722, 8.363, 9.791], [7.262, 1.484, 3.441], [4.142, 6.04, 3.356], [10.349, 8.251, 5.386], [2.965, 9.057, 2.376], [4.247, 7.604, 0.386], [8.141, 10.726, 9.241], [6.131, 10.091, 5.122], [1.471, 10.131, 0.633], [5.277, 3.541, 3.474], [1.658, 4.746, 10.472]], "Si": [[0.146, 10.724, 3.778], [9.77, 3.292, 8.643], [4.491, 5.757, 6.869], [4.918, 0.353, 4.991], [1.066, 4.948, 3.287], [7.675, 9.538, 10.266], [8.747, 6.04, 4.766], [6.497, 7.04, 6.857], [8.889, 1.674, 3.391], [9.828, 3.84, 1.095], [1.704, 2.61, 4.045], [5.575, 8.403, 0.681], [0.988, 3.468, 9.729], [5.612, 3.352, 0.165], [2.137, 0.455, 5.128], [5.88, 2.147, 2.865], [6.945, 4.718, 8.922], [0.315, 9.171, 6.42], [3.837, 2.743, 6.334], [6.803, 10.015, 6.742], [4.807, 10.096, 9.029], [3.482, 2.159, 9.436], [7.054, 5.838, 0.525], [9.746, 3.816, 4.715], [9.003, 8.28, 8.127], [4.069, 4.553, 3.964], [8.953, 5.605, 7.151], [9.121, 0.163, 7.855], [1.486, 8.875, 1.703], [2.575, 7.894, 8.167], [10.887, 7.73, 3.911], [9.331, 5.679, 2.475]]}}, "run_times": ["melt and quench on the learned potential PET-MAD-S 1.6 (with VASP's single points, to correct its pressure), 6 runs (97 to 102 atoms): 4,381 to 5,359 s each on 4 vCPUs (AMD EPYC, Intel Xeon).", "r²SCAN+rVV10 relaxation in VASP, 6 runs (97 to 102 atoms): 341 to 1,102 s each on 16 vCPUs (AMD EPYC, Intel Xeon).", "r²SCAN response to a field in VASP, 4 runs (97 to 102 atoms): 1,510 to 3,032 s each on 16 vCPUs (AMD EPYC, Intel Xeon).", "r²SCAN+rVV10 force constants in VASP, 4 runs (97 to 102 atoms): 523 to 831 s each on 16 vCPUs (AMD EPYC, Intel Xeon).", "r²SCAN+rVV10 elastic constants in VASP, 6 runs (97 to 102 atoms): 756 to 1,395 s each on 16 vCPUs (AMD EPYC, Intel Xeon).", "HSE06 levels in VASP, 4 runs (97 to 102 atoms): 210 to 361 s each on 16 vCPUs (AMD EPYC, Intel Xeon).", "r²SCAN optical spectrum in VASP, 4 runs (97 to 102 atoms): 450 to 1,185 s each on 16 vCPUs (AMD EPYC, Intel Xeon)."]}